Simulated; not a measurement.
{"formula": "Ag2InSbS4", "space_group": "Pmn2_1", "property": "surface energy and band edges", "of": {"face": "(1 0 0)", "terminations": ["half a plane of Ag, with half a plane of Ag at 0.13 Å and S at 0.28 Å beneath it as cut", "half a plane of Ag, with half a plane of Ag at 0.13 Å and S at 0.28 Å beneath it as cut"]}, "method": {"name": "r²SCAN+rVV10 on a slab", "program": "dft"}, "notes": ["The cut isn't flat, but goes round some atoms.", "The cut breaks 9.9 Ag–S (2.55 to 2.61 Å) and 4.9 Sb–S (2.64 Å) bonds per nm², for the two new faces together.", "The slab's two sides end in the same planes, but their atoms may lie differently, so its energy and stress are their means, and any pair of numbers has one for each.", "The slab is bare and stoichiometric. A learned potential (PET-OMat) chose its cut and starting positions, from which r²SCAN+rVV10 relaxed it, with its middle held.", "The values leave out spin–orbit coupling.", "The remaining notes are on the crystal's structure and ground state.", "r²SCAN+rVV10 puts Cu's and Ag's filled d levels too high, so such a compound's gap is typically 0.6 to 1.1 eV too narrow, and can close."], "caution": "Some of these results are doubtful; see the notes after them.", "structure": {"cell": {"a": 9.41, "b": 6.481, "c": 6.256}, "sites": [["Ag", "4b", 0.2433, 0.1893, 0], ["In", "2a", 0, 0.3536, 0.4957], ["Sb", "2a", 0, 0.7341, 0.0232], ["S", "2a", 0, 0.3559, 0.0919], ["S", "2a", 0, 0.7183, 0.625], ["S", "4b", 0.2269, 0.1987, 0.5927]], "relaxed_in": "r²SCAN+rVV10", "starting_structure": "a calculated one from the Alexandria database", "slab": {"atoms": 96, "thickness_A": 28.2, "surface_cell": {"a": 9.01, "b": 9.01, "gamma": 88.0}}}, "values": {"mean_surface_energy_J_per_m2": null, "ionisation_energy_eV": null, "electron_affinity_eV": null}, "ground_state": {"method": "r²SCAN+rVV10", "program": "dft", "energy_above_hull_meV_per_atom": 71, "magnetic_order": "none"}, "notes_on_the_results": {"notes": ["More than 3.5 Å below the face, neighbouring atoms move 0.5 Å against each other as the slab relaxes, so it may no longer be a piece of this crystal. So its figures are unreliable, and none is given as a value."], "on_the_method": {"known_error": "None applies, since it gives no value."}}, "run_times": {"this_property": ["The learned potential PET-OMat, first guess at the structure, which DFT may not use (16 atoms): 9 s on 4 vCPUs (AMD EPYC).", "The learned potential PET-OMat, screening and relaxations of candidate slabs, 3 runs (at most 128 atoms): from 86 s (1 face) to 6.7 min (12 faces) on 16 vCPUs (AMD EPYC), summing to 9.7 min.", "r²SCAN+rVV10 relaxation in a fixed cell, 8 runs (cell with vacuum): from 16 s (32 atoms, 6 k-points, 7 steps) to 68 s (96 atoms, 6 k-points, 5 steps) on 16 vCPUs, summing to 6.0 min.", "r²SCAN+rVV10 single point, 15 runs: from 7 s (32 atoms, 24 k-points) to 3.3 min (96 atoms, 45 k-points, cell with vacuum) on 16 vCPUs, summing to 15 min.", "r²SCAN+rVV10 single point, 3 runs: from 22 s (16 atoms, 48 k-points) to 39 s (32 atoms, 4 k-points, cell with vacuum) on 4 vCPUs (Intel Xeon), summing to 84 s.", "r²SCAN+rVV10 single point with band energies, 4 runs (bands at 14 k-points, cell with vacuum): from 32 s (48 atoms, 12 k-points) to 6.5 min (96 atoms, 8 k-points) on 16 vCPUs, summing to 11 min.", "r²SCAN+rVV10 single point with band energies, 2 runs (16 atoms, bands at 1 k-point): 25 s (24 k-points) and 38 s (54 k-points) on 4 vCPUs (Intel Xeon).", "HSE06 single point with band energies (16 atoms, 54 k-points, bands at 9 k-points): 90 s on 16 vCPUs (Intel Xeon).", "HSE06 single point, 2 runs (cell with vacuum): 33 s (32 atoms, 4 k-points) and 65 s (64 atoms, 2 k-points) on 16 vCPUs (AMD EPYC).", "Together these used 12 vCPU-hours.", "These runs were for 5 cuts of its faces together."]}}